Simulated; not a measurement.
{"formula": "Sr2InNbO6", "space_group": "Fm-3m", "property": "band gap", "method": {"name": "HSE06, without phonons or spin–orbit coupling, but for the values that name the coupling", "program": "dft"}, "structure": {"cell": {"a": 8.175}, "sites": [["Sr", "8c", 0.25, 0.25, 0.25], ["In", "4a", 0, 0, 0], ["Nb", "4b", 0.5, 0.5, 0.5], ["O", "24e", 0.2589, 0, 0]], "relaxed_in": "r²SCAN", "starting_structure": "a calculated one from the Materials Project"}, "values": {"band_gap_eV": 5.25, "gap_type": "direct", "valence_top_at": "Γ", "conduction_bottom_at": "Γ", "least_direct_gap_eV": 5.25, "band_gap_with_spin_orbit_eV": 5.23}, "ground_state": {"method": "r²SCAN", "program": "dft", "energy_above_hull_meV_per_atom": 39, "band_gap_eV": 4.17, "magnetic_order": "none"}, "notes_on_the_results": {"notes": ["The conduction bands are as low at X, to within 0.01 eV.", "The gap with spin–orbit coupling is HSE06's, less the 0.02 eV that the coupling takes from the gap in r²SCAN on this structure.", "The remaining notes are on the crystal's structure and ground state.", "The crystal lies 39 meV per atom above another structure of this formula, a measured one (COD 1528928) in space group P2_1/c."], "on_the_method": {"known_error": "In our tests on 35 oxides of early transition metals to which it gave over 4 eV, HSE06's gap was always wider than the measured one, mostly an edge of absorption, by 1.0 eV on average."}}, "run_times": {"this_property": ["HSE06 single point (10 atoms, 4×4×4 k-mesh): 7 s on 16 vCPUs (Intel Xeon).", "r²SCAN+SOC single point with band energies (10 atoms, 4×4×4 k-mesh, with a search for the band edges over many further k-points): 4 s on 16 vCPUs (AMD EPYC).", "Together these used 2.9 vCPU-minutes.", "Of these, the runs added for a study of the band edges with spin–orbit coupling (methods run: r²SCAN+SOC) used 64 vCPU-seconds.", "A calculation may also rest on runs that weren't added for it."]}}